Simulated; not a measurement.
{"formula": "Te2SeO7", "space_group": "Pmn2_1", "property": "dielectric response", "method": {"name": "r²SCAN perturbation theory for the field, and r²SCAN+rVV10 finite displacements for the vibrations, at 0 K", "program": "dft", "known_error": "In our tests against measurements, in r²SCAN, electronic permittivities of main-group and closed-shell compounds were typically 4% too high (65 crystals), and static ones under 20 were 4% off (85, mostly measured at room temperature)."}, "notes": ["The indices and the reflectance, at normal incidence, hold well below the gap and above the vibrations, and the polarisability is by Clausius and Mossotti's relation. A single permittivity is a mean over directions, and the single index and the reflectance follow from the mean electronic permittivity. The principal indices are listed lowest first, and the birefringence is their spread.", "Tensors have x along a and y in the plane of a and b, and a Born tensor is that of the atom at its site's listed position, with a row for each direction of the field. An element's sites are numbered in the structure's order.", "The listed frequencies are harmonic, at Γ and transverse, with each degenerate set given once. Stability away from Γ wasn't calculated.", "The static permittivity is for a cell that keeps its shape, so it leaves out any part from a piezoelectric strain.", "The values leave out spin–orbit coupling.", "The remaining notes are on the crystal's structure and ground state.", "The gap in r²SCAN+rVV10 is typically 20 to 30% too narrow, by our tests."], "structure": {"cell": {"a": 8.577, "b": 7.371, "c": 4.768}, "sites": [["Te", "4b", 0.2062, 0.1709, 0], ["Se", "2a", 0, 0.4595, 0.4315], ["O", "2a", 0, 0.103, 0.1293], ["O", "2a", 0, 0.3027, 0.6792], ["O", "2a", 0, 0.6649, 0.5561], ["O", "4b", 0.1588, 0.431, 0.2363], ["O", "4b", 0.2147, 0.9165, 0.8469]], "relaxed_in": "r²SCAN+rVV10", "starting_structure": "a calculated one from the Open Quantum Materials Database"}, "values": {"static_permittivity": 14.1, "electronic_permittivity": 4.01, "ionic_permittivity": 10.1, "refractive_index": 2.0, "principal_refractive_indices": [1.986, 2.009, 2.01], "birefringence": 0.024, "reflectance_below_the_gap": 0.111, "electronic_polarisability_Å3_per_formula_unit": 18.0, "static_permittivity_tensor": [[15.0, 0, 0], [0, 12.2, 0], [0, 0, 15.3]], "electronic_permittivity_tensor": [[3.94, 0, 0], [0, 4.04, 0], [0, 0, 4.03]], "born_charges_e": [{"site": "Te", "mean": 5.01, "tensor": [[4.77, -1.31, -0.06], [-0.45, 5.24, -0.04], [0.67, 1.5, 5.03]]}, {"site": "Se", "mean": 3.95, "tensor": [[3.44, 0, 0], [0, 4.06, 0.67], [0, -0.88, 4.34]]}, {"site": "O1", "mean": -2.01, "tensor": [[-3.83, 0, 0], [0, -1.1, 0.13], [0, -0.14, -1.09]]}, {"site": "O2", "mean": -1.96, "tensor": [[-1.56, 0, 0], [0, -1.67, 0.92], [0, 1.56, -2.65]]}, {"site": "O3", "mean": -1.85, "tensor": [[-1.95, 0, 0], [0, -2.56, -0.54], [0, -0.26, -1.04]]}, {"site": "O4", "mean": -1.9, "tensor": [[-1.8, 0.47, 0.89], [0.56, -1.93, -0.92], [0.88, -0.74, -1.96]]}, {"site": "O5", "mean": -2.18, "tensor": [[-1.02, 1.23, 1.0], [0.27, -2.67, -1.24], [0.41, -1.93, -2.85]]}], "infrared_active_frequencies_cm-1": [60, 83, 94, 112, 114, 117, 145, 156, 164, 166, 182, 189, 200, 205, 213, 241, 257, 268, 294, 295, 315, 325, 349, 359, 366, 409, 409, 421, 435, 461, 466, 474, 497, 613, 624, 732, 753, 783, 789, 815, 820, 828, 881, 906], "permittivity_that_each_adds": [0.0, 0.74, 0.33, 0.91, 2.34, 0.25, 0.0, 0.53, 0.9, 0.0, 0.0, 0.0, 0.13, 0.05, 0.15, 0.22, 0.14, 0.32, 0.12, 0.58, 0.03, 0.01, 0.1, 0.05, 0.02, 0.02, 0.47, 0.13, 0.02, 0.03, 0.01, 0.01, 0.1, 0.42, 0.52, 0.25, 0.01, 0.0, 0.1, 0.01, 0.06, 0.0, 0.0, 0.04], "other_optical_frequencies_cm-1": [50, 95, 128, 134, 196, 208, 227, 371, 402, 437, 625, 733, 838], "highest_polar_longitudinal_frequency_cm-1": 933}, "ground_state": {"method": "r²SCAN+rVV10", "program": "dft", "energy_above_hull_meV_per_atom": 37, "magnetic_order": "none"}, "notes_on_the_results": {"notes": ["Light that passes straight through the layers has indices of 1.986 and 2.009, which differ by 0.023.", "For a field straight across the layers the static permittivity is 12.2. Of the 10.1 that the ions add to the mean permittivity, 2.34 comes from the vibration at 114 cm⁻¹ (kinetic energy 37% Te, 35% O and 28% Se), 0.91 from that at 112 cm⁻¹ (58% O, 24% Se and 18% Te) and 0.90 from that at 164 cm⁻¹ (52% O, 25% Se and 24% Te). The lowest vibration that adds 0.1 or more is at 83 cm⁻¹ (60% O and 31% Se), and adds 0.74. The polar vibrations' mean frequency, weighted by what each adds and taken over inverse squares, is 142 cm⁻¹.", "The lowest optical vibration's kinetic energy is 72% Te and 26% O, and the highest one's 79% O and 20% Se."]}, "run_times": {"this_property": ["r²SCAN+rVV10 finite-difference Γ-point phonons with their ground state (20 atoms, 45 k-points): 2.5 min on 16 vCPUs (AMD EPYC).", "r²SCAN DFPT permittivity and Born charges with their ground state (20 atoms, 45 k-points, further k-points of its own for the field's response): 19 s on 16 vCPUs (AMD EPYC).", "Together these used 45 vCPU-minutes."]}}